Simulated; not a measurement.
{"material": "amorphous Si₄₄Al₃₃Ca₂₃ oxynitride with 50% N", "family": "silicate glasses and oxynitrides", "design": {"base": "Si", "second": "Al", "second_percent": 33, "third": "Ca", "third_percent": 23, "fourth": null, "fourth_percent": 0, "nitrogen": 50}, "nominal_atomic_percent": {"Al": 14.45, "Ca": 10.07, "N": 28.11, "O": 28.11, "Si": 19.26}, "method": "One cell of this glass, which learned potentials quenched from the melt and DFT then relaxed. One cell's values scatter about the glass's. Springs kept the hot anions from pairing. So fast a quench leaves more disorder than a real glass has, and the composition may really crystallise or unmix. VASP then calculated the cells in r²SCAN+rVV10 at one k-point, without spin. A cell counts as relaxed if no force is over 0.15 eV/Å. A learned potential proposes how the ions follow a strain or a field, and directions in which it slides are pinned. That can leave one cell's modulus a fifth too high. The moduli are Voigt's averages, an upper bound. Neighbours are counted within 1.32 times the cation's usual distance to its three nearest anions, and their means are over the cations. The mean bond length averages each kind of bond's median. The formation energy is from the elements' crystals and molecules, whose runs had their own cutoff and k-meshes, with no correction. The electrons' responses are plain r²SCAN's. The spectrum is of independent electrons on a finer mesh, with the empty bands raised by HSE06's shift. Tauc's line is fitted where α is 30,000 to 200,000 per cm, and no gap is given where it ends well below the cells' lowest transitions. The index is at 633 nm, from ε∞ in a finite field, with that spectrum's dispersion.", "check_against_measurements": {"summary": "Against measurements on dense films and bulk glasses of oxides and oxynitrides, this method's mean error, and its root-mean-square error in a change, were: density 1% low and 5% (45 cases); Young's modulus 18% low and 21% (29 cases); index 1% high and 3% (34 cases); dielectric constant κ 3% low and 37% (76 cases); Tauc gap 13% low and 23% (31 cases, and 1 with no value). Over amorphous materials of all sorts, they were 1% high and 2% for 50 bond lengths, and 1% high and 13% for 53 coordination numbers. No formation energy or thermal conductivity was compared.", "properties": {"density": {"bar": "met", "least_change_taken_as_resolved": "12%"}, "Young's modulus": {"bar": "missed, with an error in a change of 21% (23% among films), against a bar of 11% and 64% for predicting no change", "least_change_taken_as_resolved": "26%"}, "refractive index": {"bar": "missed, with an error in a change of 4.1% among films, against a bar of 3.5% and 19% for predicting no change", "least_change_taken_as_resolved": "7%"}, "dielectric constant κ": {"bar": "missed, with an error in a change of 37% (45% among films), against a bar of 15% and 90% for predicting no change", "least_change_taken_as_resolved": "45%"}, "Tauc gap": {"bar": "missed, with an error in a change of 23%, against a bar of 9% and 39% for predicting no change", "least_change_taken_as_resolved": "26%"}, "mean bond length": {"bar": "missed, with an error in a change of 2.7% among films, against a bar of 2% and 22% for predicting no change", "least_change_taken_as_resolved": "4%"}, "mean coordination number": {"bar": "missed, with an error in a change of 13% (15% among films), against a bar of 10% and 69% for predicting no change", "least_change_taken_as_resolved": "17%"}}}, "atoms_in_the_cell": {"Al": 14, "Ca": 11, "N": 28, "O": 28, "Si": 19}, "density_g_per_cm3": 2.914, "youngs_modulus_gpa": 152.722, "mean_coordination": 4.523, "mean_bond_length_angstrom": 1.996, "formation_energy_ev_per_atom": -2.202, "static_dielectric_constant": 8.783, "refractive_index": 1.848, "tauc_gap_ev": 4.68, "bulk_modulus_gpa": 109.886, "shear_modulus_gpa": 60.204, "electronic_dielectric_constant": 3.325, "hse06_gap_between_levels_at_gamma_ev": 3.663, "failures": [], "structure_from_the_learned_potential": {"cubic_cell_side_angstrom": 10.78, "positions_angstrom": {"Al": [[8.656, 8.992, 6.832], [8.707, 5.008, 4.193], [5.74, 3.519, 0.895], [10.711, 8.634, 1.846], [7.141, 5.757, 6.701], [8.735, 3.193, 1.62], [4.216, 7.686, 10.351], [2.984, 1.834, 1.251], [2.146, 9.559, 2.582], [6.568, 0.735, 8.098], [3.413, 10.5, 7.778], [7.333, 0.87, 0.168], [9.302, 2.154, 9.352], [8.803, 7.929, 3.977]], "Ca": [[2.884, 7.661, 5.094], [1.638, 1.715, 3.995], [5.88, 1.967, 3.407], [4.258, 2.839, 6.551], [7.656, 6.436, 1.248], [1.836, 5.423, 8.686], [5.807, 8.623, 7.514], [0.718, 1.452, 7.139], [10.742, 0.858, 1.274], [9.227, 6.423, 8.749], [5.669, 9.178, 2.39]], "N": [[1.004, 10.107, 6.038], [2.042, 9.318, 8.447], [9.325, 3.594, 5.187], [7.382, 10.274, 6.941], [0.41, 9.346, 0.058], [3.168, 5.545, 1.582], [0.608, 5.5, 0.344], [1.584, 7.812, 2.086], [7.085, 2.348, 1.36], [9.229, 9.275, 5.102], [3.501, 9.416, 10.78], [7.566, 1.582, 9.312], [1.66, 3.115, 1.717], [5.32, 7.367, 0.956], [5.207, 7.011, 6.0], [5.884, 10.526, 4.361], [1.692, 3.305, 9.706], [5.066, 10.491, 8.737], [3.731, 1.431, 10.481], [9.539, 6.484, 4.812], [3.165, 5.17, 6.642], [5.782, 4.826, 7.574], [2.918, 1.484, 7.819], [4.648, 6.696, 8.819], [0.023, 5.249, 7.125], [9.923, 3.007, 0.181], [0.377, 9.995, 3.143], [9.971, 9.025, 8.249]], "O": [[9.838, 2.757, 7.783], [10.491, 0.745, 9.3], [1.345, 5.804, 4.784], [3.736, 1.265, 4.65], [9.149, 7.969, 2.217], [5.209, 4.22, 10.185], [5.862, 4.951, 1.96], [8.576, 4.725, 2.483], [0.893, 7.579, 6.553], [1.591, 3.132, 5.737], [7.807, 1.384, 4.647], [7.264, 5.922, 9.827], [3.958, 9.788, 6.235], [6.997, 7.659, 3.751], [4.671, 6.599, 3.522], [6.955, 5.364, 4.889], [6.037, 1.529, 6.51], [2.397, 0.457, 2.051], [3.098, 4.112, 3.986], [9.57, 2.145, 2.846], [10.38, 1.077, 5.012], [2.353, 7.279, 10.335], [8.338, 4.778, 7.434], [5.853, 10.689, 0.609], [4.221, 2.966, 1.961], [3.532, 9.44, 3.705], [8.775, 10.386, 0.08], [7.799, 7.405, 7.167]], "Si": [[4.552, 5.941, 7.181], [4.254, 10.512, 4.79], [5.956, 6.673, 4.537], [4.748, 6.151, 1.912], [1.965, 8.994, 10.123], [1.786, 6.498, 1.028], [2.222, 4.555, 5.383], [9.254, 2.099, 4.441], [2.932, 4.071, 2.358], [9.987, 10.024, 9.735], [0.702, 3.793, 0.286], [10.626, 10.139, 4.782], [2.774, 2.142, 9.308], [5.849, 5.361, 9.23], [0.098, 6.302, 5.806], [9.637, 4.042, 6.833], [0.751, 9.063, 7.331], [6.873, 0.378, 5.598], [4.563, 10.694, 10.335]]}}, "structure_relaxed_by_dft": {"cubic_cell_side_angstrom": 10.77, "positions_angstrom": {"Al": [[8.65, 8.98, 6.826], [8.694, 5.008, 4.193], [5.741, 3.516, 0.919], [10.698, 8.636, 1.84], [7.127, 5.751, 6.705], [8.727, 3.186, 1.628], [4.208, 7.673, 10.343], [2.979, 1.832, 1.245], [2.143, 9.549, 2.578], [6.558, 0.75, 8.088], [3.418, 10.496, 7.766], [7.321, 0.871, 0.173], [9.286, 2.158, 9.344], [8.798, 7.933, 3.972]], "Ca": [[2.891, 7.647, 5.085], [1.634, 1.703, 3.989], [5.859, 1.961, 3.43], [4.26, 2.839, 6.507], [7.644, 6.431, 1.253], [1.823, 5.424, 8.682], [5.798, 8.619, 7.509], [0.717, 1.45, 7.134], [10.744, 0.871, 1.263], [9.214, 6.407, 8.759], [5.661, 9.166, 2.387]], "N": [[1.021, 10.096, 6.016], [2.047, 9.328, 8.436], [9.312, 3.592, 5.185], [7.381, 10.266, 6.947], [0.411, 9.348, 0.055], [3.159, 5.54, 1.577], [0.611, 5.492, 0.32], [1.579, 7.816, 2.073], [7.08, 2.34, 1.377], [9.214, 9.279, 5.097], [3.506, 9.402, 10.769], [7.55, 1.592, 9.309], [1.652, 3.111, 1.715], [5.319, 7.357, 0.955], [5.204, 7.001, 6.001], [5.886, 10.501, 4.359], [1.679, 3.292, 9.691], [5.064, 10.486, 8.724], [3.714, 1.422, 10.46], [9.528, 6.486, 4.815], [3.155, 5.157, 6.643], [5.771, 4.805, 7.57], [2.929, 1.496, 7.789], [4.646, 6.685, 8.815], [0.035, 5.232, 7.112], [9.906, 2.999, 0.184], [0.378, 10.001, 3.137], [9.971, 9.024, 8.233]], "O": [[9.826, 2.746, 7.773], [10.489, 0.758, 9.3], [1.346, 5.802, 4.772], [3.734, 1.255, 4.646], [9.135, 7.974, 2.212], [5.204, 4.203, 10.193], [5.851, 4.943, 1.987], [8.568, 4.723, 2.481], [0.905, 7.567, 6.554], [1.583, 3.122, 5.722], [7.804, 1.372, 4.625], [7.257, 5.904, 9.825], [3.961, 9.764, 6.231], [6.994, 7.65, 3.747], [4.655, 6.613, 3.525], [6.945, 5.359, 4.888], [6.032, 1.528, 6.487], [2.396, 0.45, 2.037], [3.105, 4.102, 3.987], [9.581, 2.148, 2.844], [10.372, 1.079, 5.023], [2.341, 7.276, 10.317], [8.337, 4.784, 7.439], [5.842, 10.677, 0.614], [4.216, 2.959, 1.96], [3.528, 9.43, 3.7], [8.763, 10.379, 0.071], [7.787, 7.401, 7.173]], "Si": [[4.545, 5.93, 7.181], [4.257, 10.49, 4.787], [5.947, 6.67, 4.536], [4.739, 6.148, 1.915], [1.966, 8.993, 10.114], [1.776, 6.496, 1.024], [2.216, 4.549, 5.378], [9.249, 2.098, 4.44], [2.925, 4.067, 2.356], [9.985, 10.021, 9.718], [0.694, 3.786, 0.284], [10.616, 10.136, 4.773], [2.77, 2.142, 9.283], [5.839, 5.341, 9.224], [0.098, 6.297, 5.802], [9.625, 4.034, 6.828], [0.763, 9.06, 7.318], [6.881, 0.365, 5.592], [4.557, 10.681, 10.322]]}}, "run_times": ["melt and quench on the learned potential PET-MAD-S 1.6 (with VASP's single points, to correct its pressure), 6 runs (100 to 103 atoms): 3,929 to 4,127 s each on 4 vCPUs (Intel Xeon).", "r²SCAN+rVV10 relaxation in VASP, 6 runs (100 to 103 atoms): 250 to 612 s each on 16 vCPUs (AMD EPYC, Intel Xeon).", "r²SCAN response to a field in VASP, 4 runs (100 to 103 atoms): 669 to 909 s each on 16 vCPUs (Intel Xeon).", "r²SCAN+rVV10 force constants in VASP, 4 runs (100 to 103 atoms): 383 to 806 s each on 16 vCPUs (AMD EPYC, Intel Xeon).", "r²SCAN+rVV10 elastic constants in VASP, 6 runs (100 to 103 atoms): 659 to 1,356 s each on 16 vCPUs (AMD EPYC, Intel Xeon).", "HSE06 levels in VASP, 4 runs (100 to 103 atoms): 157 to 243 s each on 16 vCPUs (AMD EPYC).", "r²SCAN optical spectrum in VASP, 4 runs (100 to 103 atoms): 389 to 1,076 s each on 16 vCPUs (AMD EPYC, Intel Xeon)."]}